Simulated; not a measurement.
{"formula": "AlCrF6", "space_group": "P-31c", "property": "relaxed structure and formation energy", "method": {"name": "r²SCAN+U (U = 1 eV on Cr)", "program": "dft", "known_error": "On oxides and halides with a U in our tests, it missed measured formation enthalpies by 0.03 eV per atom and volumes by 1% on average. Its competing phases and elements may have used any of our builds. Put on one zero, their energies agreed within 0.13 meV per atom in nine of ten, but about one magnetic run in fifty ended in another state."}, "notes": ["A learned potential took the relaxation's first steps, and DFT finished it. No distortion of lower symmetry was looked for, except any that an order of spins or orbitals brings, so the crystal may be unstable against one.", "The hull is built from a list of measured and predicted phases of these elements, in the same method. Most of those were relaxed by a learned potential and then loosely by DFT, which in a few left the potential's cell as it was.", "The energies of the metals with a U, and of O₂, F₂ and Cl₂, each have a shift that is fitted to measured formation enthalpies.", "In our tests on fluorides of Cr and Co, the method favoured the metal's higher valence by about 0.2 eV per metal atom, which bears on the energy above the hull.", "The formation energy is relative to fcc Al, Cr's fitted energy and F₂'s fitted energy.", "In our tests on five chlorides and bromides, the gap in r²SCAN with a U was up to 1.5 eV too narrow. We have tested no fluoride, whose gap may be several eV too narrow.", "r²SCAN+U can choose the wrong magnetic order, or give one to a crystal that really has none."], "caution": "Some of these results are doubtful; see the notes after them.", "values": {"formation_energy_eV_per_atom": -3.44, "energy_above_hull_meV_per_atom": 26, "band_gap_eV": 4.14, "gap_is_direct": false, "least_direct_gap_eV": 4.15, "density_g_per_cm3": 3.79, "volume_Å3_per_atom": 10.56, "magnetic_order": "antiferromagnetic", "kind_of_order_is_decided_in_this_method": false, "net_moment_μB_per_formula_unit": 0.0, "dimensions_of_bonding": 3, "is_polar": false, "nearest_neighbours_Å": {"Al–F": 1.81, "Cr–F": 1.92}, "neighbours": {"Al": "6 F at 1.81 Å [AlF₆ octahedron, angles 87 to 95°]", "Cr": "6 F at 1.92 Å [CrF₆ octahedron]", "F": "1 Al at 1.81 Å and 1 Cr at 1.92 Å (Al–F–Cr 139°)"}, "shortest_distances_of_other_pairs_Å": {"Al–Cr": 3.49}, "lowest_mixture_of_other_formulas": [{"formula": "AlF3", "space_group": "R-3c", "share_of_atoms": 0.5, "formation_energy_eV_per_atom": -3.886, "structure_is_from": "the Materials Project"}, {"formula": "CrF3", "space_group": "R-3c", "share_of_atoms": 0.5, "formation_energy_eV_per_atom": -3.044, "structure_is_from": "the Materials Project"}], "energy_above_that_mixture_meV_per_atom": 26}, "structure": {"cell": {"a": 4.729, "c": 8.723}, "sites": [["Al", "2c", "1/3", "2/3", 0.25], ["Cr", "2b", 0, 0, 0], ["F", "12i", 0.0354, 0.3463, 0.1279]], "relaxed_in": "r²SCAN+U (U = 1 eV on Cr)", "before_relaxation": {"source": "a calculated one from the Alexandria database", "space_group": "P-31c", "cell": {"a": 4.834, "c": 8.865}, "sites": [["Al", "2c", "1/3", "2/3", 0.25], ["Cr", "2b", 0, 0, 0], ["F", "12i", 0.0406, 0.3478, 0.1282]]}}, "notes_on_the_results": {"notes": ["The lowest orders that were compared lie within 1 meV per magnetic atom of each other, so in this method the crystal would order only below about 10 K, if at all, unless other pairs of spins couple more strongly.", "Through its 6 F, Al shares corners with 6 Cr. Through its 6 F, Cr shares corners with 6 Al.", "Another structure of this formula, one from Alexandria in space group R-3, lies 20 meV per atom below the crystal. That structure has a formation energy of −3.459 eV per atom and 11.2 Å³ per atom, and is listed with 8 atoms in its primitive cell. On its own mesh of k-points, that structure's gap is 3.9 eV in r²SCAN+U (a full calculation may find another magnetic order, and a gap that differs by about 1 eV).", "The magnetic order is undecided, since the lowest states are too close to rank with confidence.", "The gap depends on the order: in r²SCAN+U and on the same k-points, another state, with a net moment of 3.0 μB per formula unit, has a gap that is 0.31 eV narrower.", "Occupations of the d shells' natural orbitals, out of 1 for each spin, with U = 1 eV on Cr: Cr, majority 0.98 × 3, 0.23 × 2 and minority 0.19 × 2, 0.08 × 3.", "The band gap is indirect, from L to M. The least direct gap lies at M."]}, "run_times": {"relaxation_and_ground_state": ["The learned potential PET-OMat, first guess at the structure, which DFT may not use (16 atoms): 10 s on 4 vCPUs (AMD EPYC).", "r²SCAN+U single point, 7 runs (16 atoms): from 8 s (75 k-points, light settings) to 12 s (96 k-points, spin-polarised, light settings) on 4 vCPUs (AMD EPYC), summing to 73 s.", "r²SCAN+U single point, 7 runs (spin-polarised): from 8 s (32 atoms, 54 k-points, light settings) to 17 s (64 atoms, 24 k-points, light settings) on 16 vCPUs (AMD EPYC), summing to 75 s.", "r²SCAN+U relaxation (16 atoms, 75 k-points, spin-polarised, 7 steps): 8 s on 16 vCPUs (AMD EPYC).", "r²SCAN+U single point with band energies, 2 runs (16 atoms, 320 k-points, spin-polarised): 11 s (bands at 63 k-points) and 18 s (bands at 101 k-points) on 16 vCPUs (AMD EPYC).", "Together these used 35 vCPU-minutes."]}}